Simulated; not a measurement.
{"formula": "SrCu2SbAs", "space_group": "P4/nmm", "property": "orbital make-up of the electronic states", "method": {"name": "r²SCAN, with Löwdin's projections of the states", "program": "our DFT code", "known_error": "In our tests on 61 crystals, our DFT code and VASP agreed within 0.05 eV on a centre and 1 point on a share nine times in ten, but another choice of orbitals often changes a share by 10 to 60% of itself, and typically moves a centre by 0.1 eV, or by 0.3 for an early metal's d and 0.7 for a metal's p."}, "notes": ["Our DFT code projects the states on free atoms' orbitals, made orthogonal by Löwdin's method, and our own script averages over energy, so counts and shares are approximate.", "A shell's centre is the mean energy of the middle 80% of its filled states, over all its element's atoms, and its marks are the means around their 10% and 90% points. Its count includes its share of the bonds, so a formally empty shell has one too.", "Energies are from the Fermi level, and states are counted down to −12 eV, or −17 for Sb 5s, Sb 5p, As 4s and As 4p. A shell may have gaps between its marks, so its centre is a mean and needn't be a level. Weight in a distant band can pull a mark far out, and the centre too.", "Densities of states are of both spins, and are converged to about 5%, except beside narrow peaks and in dips. Those at the Fermi level are averaged over about 0.1 eV, so beside a steep edge they take in its tail.", "The rest of the states lies in shells that aren't named, such as most elements' outer s, or in no orbital, as between the atoms. Most metals' empty p shells aren't projected on, so their neighbours' counts and shares take in part of that weight.", "The empty d shell of Sr is projected on for the shares, and not for the counts.", "The d shell of Sr is wide enough to take in part of the neighbours' states, so its weight at the Fermi level can be too high.", "These states are calculated without spin–orbit coupling, which would split Sb 5p."], "values": {"filled_shells": {"Cu 3d": {"electrons_per_atom": 9.8, "centre_eV": -3.16, "lower_mark_eV": -4.2, "upper_mark_eV": -2.0}, "Sb 5s": {"electrons_per_atom": 1.7, "centre_eV": -9.73, "lower_mark_eV": -10.6, "upper_mark_eV": -5.5}, "Sb 5p": {"electrons_per_atom": 4.4, "centre_eV": -2.95, "lower_mark_eV": -5.1, "upper_mark_eV": -0.6}, "As 4s": {"electrons_per_atom": 1.8, "centre_eV": -11.04, "lower_mark_eV": -12.8, "upper_mark_eV": -4.6}, "As 4p": {"electrons_per_atom": 4.0, "centre_eV": -3.43, "lower_mark_eV": -6.1, "upper_mark_eV": -0.8}}, "states_at_the_fermi_level_per_eV_per_atom": 0.35, "mean_states_per_eV_per_atom_in_ranges_from_the_fermi_level": {"−1.5 to 0 eV": 0.46, "−0.3 to 0 eV": 0.41, "0 to 0.3 eV": 0.3, "0 to 1.5 eV": 0.19}, "shares_at_the_fermi_level_percent": {"Sb 5p": 34, "As 4p": 27, "Cu 3d": 21, "Sr 4d": 9, "As 4s": 2, "Sb 5s": 1, "the rest": 6}, "states_at_the_fermi_level_per_eV_per_atom_of_its_element": {"Sr 4d": 0.16, "Cu 3d": 0.19, "Sb 5s": 0.013, "Sb 5p": 0.6, "As 4s": 0.042, "As 4p": 0.48}}, "structure": {"origin_choice": 2, "cell": {"a": 4.46, "c": 10.329}, "sites": [["Sr", "2c", 0.25, 0.25, 0.2615], ["Cu", "2a", 0.75, 0.25, 0], ["Cu", "2c", 0.25, 0.25, 0.609], ["Sb", "2c", 0.25, 0.25, 0.863], ["As", "2b", 0.75, 0.25, 0.5]], "relaxed_in": "r²SCAN", "starting_structure": "a calculated one from the Open Quantum Materials Database"}, "ground_state": {"method": "r²SCAN", "program": "our DFT code", "energy_above_hull_meV_per_atom": 12, "magnetic_order": "none"}, "notes_on_the_results": {"notes": ["Within 1.5 eV of the Fermi level the density of states, per eV and atom and averaged over about 0.1 eV, is highest (0.63) at the lower end of that range. Within 1.5 eV of the Fermi level it is lowest (0.12) at +1.05 eV."]}, "run_times": {"this_property": ["Our DFT code, r²SCAN single point with density of states, 2 runs (10 atoms, 256 k-points, 1,575-point k-mesh for the density of states): 20 to 23 s each on 16 vCPUs (AMD EPYC).", "Of these, the runs added for the analysis of the shells (methods run: r²SCAN) used 5.3 vCPU-minutes.", "Of these, the runs added for the analysis of the Fermi level (methods run: r²SCAN) used 6.1 vCPU-minutes.", "A calculation may also rest on runs that weren't added for it."]}}